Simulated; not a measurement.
{"formula": "ZnMnTi2O6", "space_group": "R3", "property": "magnetic ground state among collinear orders", "method": {"name": "r²SCAN+U (U = 1.7 eV on Mn and 1.4 eV on Ti)", "program": "dft", "known_error": "On oxides and halides with a U in our tests, it told rightly whether a magnet has a net moment or is an antiferromagnet in 158 of 184, missed measured ordered moments by 0.3 μB on average, and gave an order to 10 of 11 that really have none. Its competing phases and elements may have used one too. Put on one zero, their energies agreed within 0.13 meV per atom in nine of ten, but about one magnetic run in fifty ended in another state."}, "notes": ["The moments are spins alone, and a site's is that within a sphere whose radius is about 0.4 of its atom's shortest bond.", "In our tests on oxides of divalent Mn or Ni, the gap in r²SCAN with a U was mostly too narrow, by up to 1.8 eV."], "caution": "Some of these results are doubtful; see the notes after them.", "structure": {"cell": {"a": 5.115, "c": 14.069}, "sites": [["Zn", "3a", 0, 0, 0], ["Mn", "3a", 0, 0, 0.2786], ["Ti", "3a", 0, 0, 0.4914], ["Ti", "3a", 0, 0, 0.7855], ["O", "9b", 0.0153, 0.6481, 0.0602], ["O", "9b", 0.0479, 0.3501, 0.5499]], "relaxed_in": "r²SCAN+U (U = 1.7 eV on Mn and 1.4 eV on Ti)", "starting_structure": "a calculated one from the Materials Project"}, "values": {"magnetic_order": "antiferromagnetic", "kind_of_order_is_decided_in_this_method": true, "net_moment_μB_per_formula_unit": 0.0, "site_moments_μB": {"Mn": [4.15, -4.15]}, "list_of_orders": [{"order": "spins opposed in none of the Mn–Mn pairs at 5.12 Å and all at 5.54 Å", "energy_meV_per_magnetic_atom": -1.9}, {"order": "the ground state's order (spins opposed in 2/3 of the Mn–Mn pairs at 5.12 Å and 2/3 at 5.54 Å)", "energy_meV_per_magnetic_atom": -1.9}, {"order": "spins opposed in 2/3 of the Mn–Mn pairs at 5.12 Å and 1/3 at 5.54 Å", "energy_meV_per_magnetic_atom": -1.7}, {"order": "parallel spins", "energy_meV_per_magnetic_atom": 0}]}, "ground_state": {"method": "r²SCAN+U", "program": "dft", "energy_above_hull_meV_per_atom": 9}, "notes_on_the_results": {"notes": ["By their coarse meshes of k-points, the list's energies can be several meV off.", "Spins are opposed in 2/3 of the Mn–Mn pairs at 5.12 Å and in 2/3 at 5.54 Å. The spins form alternating (012) layers, 3.7 Å apart.", "This is the lowest state found from four collinear starts. The list's distances and energies, per Mn, are from rougher runs with fewer k-points, on the structure relaxed from parallel spins. With the full k-points, and relaxed only where that promised a gain, this state lies 1.9 meV per Mn below parallel spins. Relaxing this order promised next to no gain, so its structure is the one to which the parallel start relaxed."]}}